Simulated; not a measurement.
{"formula": "La3Ag11", "space_group": "Immm", "property": "Bader charges", "method": {"name": "r²SCAN, with Bader's analysis of the density", "program": "our DFT code", "known_error": "In our tests on over 100 crystals, our DFT code's and VASP's mean charges of an element differed by 0.01 e in the median, and by about 0.3 e at most, in perchlorates, where our DFT code's match a calculation with all the electrons."}, "notes": ["Sites are numbered by element in the order of the structure's list, and are given only where an element's atoms differ by 0.05 e or more.", "A Bader charge is not an oxidation state: in a salt it's usually smaller, and in an alloy it also counts how the atoms share the space.", "Our own script averages the atoms' charges, and gives any maximum of the density on a bond between two like atoms of a non-metal or metalloid to those atoms.", "Electrons between the atoms, as in an electride, count as an atom's unless the density has a maximum there."], "values": {"mean_charges_e": {"La": 1.56, "Ag": -0.43}, "charges_of_unlike_sites_e": {"Ag1": -0.28, "Ag2": -0.31, "Ag3": -0.43, "Ag4": -0.52}, "mean_basin_volumes_Å3": {"La": 23.6, "Ag": 21.7}}, "structure": {"cell": {"a": 4.67, "b": 9.675, "c": 13.713}, "sites": [["La", "2a", 0, 0, 0], ["La", "4i", 0, 0, 0.3029], ["Ag", "2d", 0.5, 0, 0.5], ["Ag", "4h", 0, 0.198, 0.5], ["Ag", "8l", 0, 0.2803, 0.1258], ["Ag", "8l", 0, 0.3581, 0.3281]], "relaxed_in": "r²SCAN", "starting_structure": "a calculated one from the Alexandria database"}, "ground_state": {"method": "r²SCAN", "program": "our DFT code", "energy_above_hull_meV_per_atom": 37, "magnetic_order": "none"}, "run_times": {"this_property": ["Our DFT code, r²SCAN single point with Bader charges (14 atoms, 288 k-points): 19 s on 16 vCPUs (AMD EPYC)."]}}